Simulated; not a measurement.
{"formula": "Cd4GeS6", "space_group": "Cc", "property": "elastic stiffness", "method": {"name": "r²SCAN, from the stresses under strains of about 1% with the atoms relaxed, at 0 K", "program": "dft", "known_error": "In our tests of r²SCAN on semiconductors and insulators without moments, the bulk modulus was typically 6% from the measured one (167 crystals), and the shear modulus 4%, mostly too high (57)."}, "notes": ["The constants are the independent ones, in Voigt's notation, with x along a and y in the plane of a and b.", "The first three moduli are a polycrystal's, as Hill's means of Reuss's and Voigt's bounds, and they give the sound speeds and the Debye temperature. The hydrostatic bulk modulus is a single crystal's, in the limit of zero pressure. The minimum conductivity is Cahill's estimate of what vibrations alone would carry in the same solid fully disordered, at high temperature, and isn't the crystal's.", "An elastically stable crystal can still have unstable vibrations.", "The remaining notes are on the crystal's structure and ground state.", "The gap in r²SCAN is typically 20 to 30% too narrow, by our tests."], "values": {"bulk_modulus_GPa": 40.2, "shear_modulus_GPa": 18.9, "young_modulus_GPa": 49.0, "poisson_ratio": 0.3, "elastically_stable": true, "elastic_constants_GPa": {"C11": 66.0, "C12": 30.5, "C13": 24.6, "C22": 62.5, "C23": 27.0, "C33": 69.2, "C44": 19.2, "C55": 18.2, "C66": 19.2, "C15": -1.0, "C25": -0.1, "C35": 2.8, "C46": -0.6}, "density_g_per_cm3": 4.53, "hydrostatic_bulk_modulus_GPa": 40.2, "bulk_modulus_bounds_GPa": [40.2, 40.2], "shear_modulus_bounds_GPa": [18.8, 19.0], "universal_anisotropy_index": 0.06, "bulk_over_shear_modulus": 2.13, "young_moduli_along_x_y_z_GPa": [48.7, 44.3, 54.5], "linear_compressibilities_along_x_y_z_per_TPa": [8.15, 8.44, 8.29], "longitudinal_sound_speed_km_per_s": 3.8, "transverse_sound_speed_km_per_s": 2.04, "mean_sound_speed_km_per_s": 2.28, "debye_temperature_K": 236, "minimum_lattice_thermal_conductivity_W_per_m_K": 0.53}, "measured": ["Measured: density 4.7 g/cm³ (monoclinic).", "Measured: density 4.57 g/cm³ (monoclinic)."], "structure": {"cell": {"a": 12.467, "b": 7.164, "c": 12.503, "beta": 110.17}, "sites": [["Cd", "4a", 0, 0.0803, 0], ["Cd", "4a", 0.1339, 0.3005, 0.3445], ["Cd", "4a", 0.3177, 0.3871, 0.6916], ["Cd", "4a", 0.3448, 0.1065, 0.0029], ["Ge", "4a", 0.068, 0.229, 0.7542], ["S", "4a", 0.1139, 0.4796, 0.6752], ["S", "4a", 0.1413, 0.0199, 0.2041], ["S", "4a", 0.1431, 0.273, 0.9399], ["S", "4a", 0.3228, 0.2454, 0.5067], ["S", "4a", 0.381, 0.2635, 0.1994], ["S", "4a", 0.4497, 0.2754, 0.8858]], "relaxed_in": "r²SCAN", "starting_structure": "a measured one from the Crystallography Open Database"}, "ground_state": {"method": "r²SCAN", "program": "dft", "energy_above_hull_meV_per_atom": 1, "magnetic_order": "none"}, "run_times": {"this_property": ["r²SCAN relaxation in a fixed cell for the elastic constants, 9 runs (22 atoms, 32 k-points): from 9 s (1 step) to 55 s (5 steps) on 16 vCPUs, summing to 4.9 min."]}}